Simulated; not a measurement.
{"series": "Permittivity and gap: perovskite BaTiO₃ with 1 M for Ti and 1 interstitial H in 8 formula units, in the lowest arrangement found, stress-free", "what_changes": "M", "about": "These values are gathered from the members' own records, and the series may have further members that aren't given here. A pair of members is compared in the methods that have both. The methods disagree on it if two put it in opposite orders, each by more than any stated margin, and it's otherwise too close to tell if one is within that margin. Signs are counted likewise. A percentage is null where the mean size is within the margin. Agreement between methods doesn't show that they're right.", "quantities": [{"quantity": "1000 over the mean static permittivity", "methods_and_checks": ["DFT in VASP at 0 K, in small ordered cells, from structures that the learned potential PET-MAD proposed. Each functional has its own relaxations. A ferroelectric cell's permittivity is that of one frozen domain. So a dopant or strain that makes it more polar can lower it here, and yet raise it at room temperature, by bringing the Curie point nearer. No such permittivity has a check against measurements. Of the checks against measurements that bear on such cells, r²SCAN+rVV10 passed 2 and missed 3, as the members' records say. It missed the check of changes with doping and alloying. A doped cell is one arrangement in one shape of cell, either of which can decide the sign of a change."], "members": [{"member": "Al", "note": "By formal charges, its ions' shifts give a polarisation in µC/cm² of 20.3 in r²SCAN+rVV10, 19.9 in PBEsol and 15.7 in the LDA. Its own record lists a doubt.", "r²SCAN+rVV10": 9.8, "PBEsol": 9.9, "LDA": 10.1}, {"member": "Ga", "note": "By formal charges, its ions' shifts give a polarisation in µC/cm² of 18.6 in r²SCAN+rVV10, 17.8 in PBEsol and 13.6 in the LDA. Its own record lists a doubt.", "r²SCAN+rVV10": 11.9, "PBEsol": 10.7, "LDA": 9.6}, {"member": "In", "note": "By formal charges, its ions' shifts give a polarisation in µC/cm² of 17.7 in r²SCAN+rVV10, 17.8 in PBEsol and 15.1 in the LDA. Its own record lists a doubt.", "r²SCAN+rVV10": 26.1, "PBEsol": 22.4, "LDA": 15.4}, {"member": "Sc", "note": "By formal charges, its ions' shifts give a polarisation in µC/cm² of 17.1 in r²SCAN+rVV10, 16.9 in PBEsol and 14.1 in the LDA. Its own record lists a doubt.", "r²SCAN+rVV10": 22.7, "PBEsol": 19.2, "LDA": 12.6}, {"member": "Y", "note": "By formal charges, its ions' shifts give a polarisation in µC/cm² of 22.9 in r²SCAN+rVV10, 23.9 in PBEsol and 21.9 in the LDA. Its own record lists a doubt.", "r²SCAN+rVV10": 30.2, "PBEsol": 25.8, "LDA": 20.6}], "agreement": {"margin": 0.4, "all methods": {"on_each_member's_sign": {"agree": 5, "disagree": 0}, "on_each_pair's_order": {"agree": 9, "disagree": 1}}, "PBEsol against r²SCAN+rVV10": {"on_each_member's_sign": {"agree": 5, "disagree": 0}, "on_each_pair's_order": {"agree": 10, "disagree": 0}, "mean_difference": -2.54, "mean_absolute_difference_as_percent_of_the_mean_size": 12.8, "mean_absolute_difference_in_changes_between_members_as_percent_of_their_mean_size": 20.9}, "LDA against r²SCAN+rVV10": {"on_each_member's_sign": {"agree": 5, "disagree": 0}, "on_each_pair's_order": {"agree": 9, "disagree": 1}, "mean_difference": -6.48, "mean_absolute_difference_as_percent_of_the_mean_size": 32.8, "mean_absolute_difference_in_changes_between_members_as_percent_of_their_mean_size": 54.2}}}, {"quantity": "the permittivity between fields of ±1 MV/cm along the most polarisable axis", "methods_and_checks": ["DFT in VASP at 0 K, in small ordered cells, from structures that the learned potential PET-MAD proposed. Each functional has its own relaxations. Of the checks against measurements that bear on such cells, r²SCAN+rVV10 passed none and missed 1, as the members' records say. A doped cell is one arrangement in one shape of cell, either of which can decide the sign of a change."], "members": [{"member": "Al", "note": "Its own record lists a doubt.", "r²SCAN+rVV10": 135.0, "PBEsol": 133.0, "LDA": 121.0}, {"member": "Ga", "note": "Its own record lists a doubt.", "r²SCAN+rVV10": 156.0, "PBEsol": 160.0, "LDA": 149.0}, {"member": "In", "note": "The field switches it in every functional. Its own record lists a doubt.", "r²SCAN+rVV10": 88.7, "PBEsol": 94.1, "LDA": 181.0}, {"member": "Sc", "note": "The field switches it in every functional. Its own record lists a doubt.", "r²SCAN+rVV10": 97.4, "PBEsol": 143.0, "LDA": 180.0}, {"member": "Y", "note": "The field switches it in r²SCAN+rVV10 and PBEsol. Its own record lists a doubt.", "r²SCAN+rVV10": 81.5, "PBEsol": 82.6, "LDA": 129.0}], "agreement": {"margin": 4.5, "all methods": {"on_each_member's_sign": {"agree": 5, "disagree": 0}, "on_each_pair's_order": {"agree": 4, "disagree": 5, "too_close_to_tell": 1}}, "PBEsol against r²SCAN+rVV10": {"on_each_member's_sign": {"agree": 5, "disagree": 0}, "on_each_pair's_order": {"agree": 9, "disagree": 1}, "mean_difference": 10.8, "mean_absolute_difference_as_percent_of_the_mean_size": 10.4, "mean_absolute_difference_in_changes_between_members_as_percent_of_their_mean_size": 50.9}, "LDA against r²SCAN+rVV10": {"on_each_member's_sign": {"agree": 5, "disagree": 0}, "on_each_pair's_order": {"agree": 4, "disagree": 5, "too_close_to_tell": 1}, "mean_difference": 40.3, "mean_absolute_difference_as_percent_of_the_mean_size": 43.6, "mean_absolute_difference_in_changes_between_members_as_percent_of_their_mean_size": 154.7}}}, {"quantity": "the gap, in eV", "methods_and_checks": ["DFT in VASP at 0 K, in small ordered cells, from structures that the learned potential PET-MAD proposed. Each functional has its own relaxations, but for the hybrids and any G₀W₀, which are on the r²SCAN+rVV10 structures. Of the checks against measurements that bear on such cells, HSE06 passed 1 and missed none, as the members' records say. A doped cell is one arrangement in one shape of cell, either of which can decide the sign of a change."], "members": [{"member": "Al", "note": "Its own record lists a doubt.", "r²SCAN+rVV10": 2.37, "PBEsol": 1.99, "LDA": 1.85, "HSE06": 3.49, "dielectric-dependent hybrid": 3.57}, {"member": "Ga", "note": "Its own record lists a doubt.", "r²SCAN+rVV10": 2.51, "PBEsol": 2.12, "LDA": 1.98, "HSE06": 3.65, "dielectric-dependent hybrid": 3.72}, {"member": "In", "note": "Its own record lists a doubt.", "r²SCAN+rVV10": 2.78, "PBEsol": 2.36, "LDA": 2.18, "HSE06": 3.93, "dielectric-dependent hybrid": 4.06}, {"member": "Sc", "note": "Its own record lists a doubt.", "r²SCAN+rVV10": 2.69, "PBEsol": 2.27, "LDA": 2.1, "HSE06": 3.82, "dielectric-dependent hybrid": 3.92}, {"member": "Y", "note": "Its own record lists a doubt.", "r²SCAN+rVV10": 2.86, "PBEsol": 2.43, "LDA": 2.28, "HSE06": 4.02, "dielectric-dependent hybrid": 4.19}], "agreement": {"margin": 0.02, "all methods": {"on_each_member's_sign": {"agree": 5, "disagree": 0}, "on_each_pair's_order": {"agree": 10, "disagree": 0}}, "PBEsol against r²SCAN+rVV10": {"on_each_member's_sign": {"agree": 5, "disagree": 0}, "on_each_pair's_order": {"agree": 10, "disagree": 0}, "mean_difference": -0.408, "mean_absolute_difference_as_percent_of_the_mean_size": 15.4, "mean_absolute_difference_in_changes_between_members_as_percent_of_their_mean_size": 10.4}, "LDA against r²SCAN+rVV10": {"on_each_member's_sign": {"agree": 5, "disagree": 0}, "on_each_pair's_order": {"agree": 10, "disagree": 0}, "mean_difference": -0.564, "mean_absolute_difference_as_percent_of_the_mean_size": 21.3, "mean_absolute_difference_in_changes_between_members_as_percent_of_their_mean_size": 17.6}, "HSE06 against r²SCAN+rVV10": {"on_each_member's_sign": {"agree": 5, "disagree": 0}, "on_each_pair's_order": {"agree": 10, "disagree": 0}, "mean_difference": 1.14, "mean_absolute_difference_as_percent_of_the_mean_size": 43.1, "mean_absolute_difference_in_changes_between_members_as_percent_of_their_mean_size": 8.0}, "dielectric-dependent hybrid against r²SCAN+rVV10": {"on_each_member's_sign": {"agree": 5, "disagree": 0}, "on_each_pair's_order": {"agree": 10, "disagree": 0}, "mean_difference": 1.25, "mean_absolute_difference_as_percent_of_the_mean_size": 47.3, "mean_absolute_difference_in_changes_between_members_as_percent_of_their_mean_size": 26.4}}}]}